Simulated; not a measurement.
{"property": "hyperfine couplings of a paramagnetic defect, as ESR and ENDOR would see them", "host": "wurtzite ZnO", "formula": "ZnO", "defect": "Ag on a site of Zn next to N on a site of O", "symbol": "Ag_Zn–N_O", "charge": 0, "spin_S": "1", "method": "Every coupling is calculated by DFT, and not measured, in the plane-wave PAW program VASP 6.6.1 (a patched build), with the tensors as in Szász, Hornos, Marsman and Gali (Phys. Rev. B 88, 075202). Each is under its method's name: the screened hybrid HSE06; DD-PBE0, an unscreened hybrid with a share of 1/ε∞ = 0.229 of exact exchange (with ε∞ from r²SCAN in our DFT code); the meta-GGA r²SCAN; or the GGA PBEsol. With less exact exchange a trapped carrier tends to spread further. The cell has 140 sites, on r²SCAN's lattice from our DFT code, with the Γ point alone, a cutoff of 400 eV and the PAW files Ag_sv_GW, N, O and Zn_GW. The starting structure and the spin came from an earlier search over sites, shapes and spins, in r²SCAN and HSE06 in our DFT code. HSE06 relaxed it at that spin, aiming at forces under 0.05 eV/Å. Each method was then made self-consistent at that one structure and spin, from HSE06's orbitals. To show the one k-point's error, which is probably smaller in the hybrids, PBEsol was also run on a 2×2×2 Monkhorst–Pack mesh. The contact term includes VASP's perturbative term for the core's polarisation at Ag, N and O, which VASP finds with a GGA's potential in every method. It leaves out the frozen core's polarisation at Zn. No zero-field splitting is given, since this method can't give one for spins on heavier atoms or on separate anions. The calculation is scalar-relativistic, with no spin–orbit coupling, and so has no g shift and no orbital term. It has no vibrations either. Nuclear spins, moments and abundances are from EasySpin's table, after Stone (IAEA INDC(NDS)-0658 and 0650). For Zn the quadrupole moment is from Stone's later table (INDC(NDS)-0833).", "lab_check": "For transition-metal guests' own nuclei, the method missed its check against 28 measured couplings: HSE06's median error in a coupling's size was 39%, with 8 within 30%. DD-PBE0's was 39%, r²SCAN's 51% and PBEsol's 48%. Even the 16 d³ and d⁵ ions of V to Fe, which have little orbital moment, were all too small in size in HSE06, by 30 to 57%. The 5 d⁷ and d⁸ ions of Co, Ni and Cu, whose orbital term is left out, were all too large, by 15 to 216%. For nuclei other than transition-metal guests' own, the method passed its check against 73 measured couplings of 45 centres: HSE06's median error in a coupling's size was 7%, with 65 within 30%. DD-PBE0's was 7%, r²SCAN's 10% and PBEsol's 19%. HSE06's median error in 16 measured quadrupole couplings' sizes was 8%, and 58 of 71 centres had the point group of their source's model. Signs weren't checked, and many of the measured values were read from abstracts or from others' tables. Another 8 measured centres have no finished calculation.", "known_error": "In tests in HSE06 on a few centres, the largest coupling of the atom with the most spin changed by up to 7% in a cell twice as large (5 centres, in SiC, AlN, Si₃N₄ and HfO₂), by up to 3% with a higher cutoff and finer grids (9 centres), and by under 1% when relaxed further (10). In the first two of those tests, weaker couplings changed by up to 11% and 6%. All of those were at the Γ point. For five more centres in smaller cells of InGaZnO₄, In₂O₃ and ZnO, three of them at a mean-value point, the higher cutoff and finer grids changed none by over 4%. In narrower gaps the spin reaches further, and the errors are larger: for Se⁺ in Si, in PBEsol, 512 sites on a mesh changed the nearest Si's coupling by about 20%, and a weaker one by over a factor of two. Each PAW file was tested on a few small radicals or free ions, against all-electron X2C in PySCF in the same functional, with the coupling's operator by our own code. Each isotope below has VASP's error in a for the worst test with s-like spin, and for the worst with pure p or d spin, whose a comes from polarisation alone, where there was such a test. Those errors are percentages of the all-electron HSE06 value, and a positive one lies on the side away from zero. With p or d spin, much of r²SCAN's and PBEsol's difference from HSE06 in a is this error in the core's treatment, so b and the atoms' spins compare the functionals more fairly. The field gradients weren't tested in that way. Quadrupole couplings of B, Zn, Ga, Ge and In may be somewhat off. Searching 61 defects again, with three times the random moves, found a lower state at 7 of their 183 stable charges (4%).", "definitions": "Couplings are for H = S·A·I, with the state's whole spin S, and include the sign of the isotope's magnetic moment. The isotropic part a is the contact term. The axial part b is half of the dipolar principal value of largest size, so an axial tensor has a + 2b along its axis and a − b across it. At g = 2, 28.0 MHz splits a line by 1 mT. Vzz is the electric field gradient's principal value of largest size, and η is |Vxx − Vyy|/|Vzz|. In the methods other than HSE06, b and Vzz are from the principal values whose axes lie nearest to HSE06's. An atom's spin is the net spin, in electrons, of all the space that is nearer to it than to any other atom, so a vacancy's is shared among its neighbours. The parts by angular momentum are those within its PAW sphere, which misses much of a diffuse orbital and can take in some of a neighbour's. Places are in Å from the defect's middle. They and the axes are in the Cartesian frame of the primitive cell below. A small v is a vacancy.", "notes": ["Another state, with S = 0, was relaxed too, and in HSE06 lies 0.05 eV above this one, which is too close to tell which is the ground state.", "Spin lies in the d shell of Ag. Except in high-spin d⁵ and octahedral d³, the missing orbital term can change its couplings by up to a factor of three, or even their sign."], "structure_in_HSE06": {"in_words": "One Ag lies on a 4-fold site of Zn, with 1 N at 2.02 Å and 3 O at 2.15 to 2.25 Å. One N lies on a 4-fold site of O, with 3 Zn at 1.97 to 2.08 Å and 1 Ag at 2.02 Å. Those two atoms are 2.02 Å apart.", "atoms_as_element_x_y_z_spin": ["Ag 0.02 -0.09 -1.01 0.44", "N -0.02 0.09 1.01 1.04", "Zn -1.71 0.97 1.49 0.02", "Zn 1.70 0.95 1.50 0.03", "Zn 0.00 -1.93 1.50 0.05", "O 0.00 -2.07 -1.84 0.11", "O 1.77 1.04 -1.80 0.06", "O -1.77 1.03 -1.80 0.05"]}, "spin_on_all_atoms_by_element": {"HSE06": {"Ag": 0.44, "N": 1.04, "O": 0.41, "Zn": 0.12}, "DD-PBE0": {"Ag": 0.44, "N": 1.02, "O": 0.42, "Zn": 0.12}, "r²SCAN": {"Ag": 0.43, "N": 0.89, "O": 0.52, "Zn": 0.16}, "PBEsol": {"Ag": 0.43, "N": 0.77, "O": 0.59, "Zn": 0.21}, "PBEsol on the mesh": {"Ag": 0.44, "N": 0.78, "O": 0.57, "Zn": 0.21}}, "isotopes": {"¹⁰⁷Ag": {"I": "1/2", "γ/2π_MHz/T": -1.731, "natural_abundance_percent": 51.839, "tests_on_radicals": {"with pure d spin": {"all_electron_a_in_HSE06_MHz": 108, "VASP's_error_percent": {"HSE06": 2}}, "with s-like spin": {"all_electron_a_in_HSE06_MHz": -1759, "VASP's_error_percent": {"HSE06": 1, "r²SCAN": 1, "PBEsol": 0}}, "VASP's_error_in_b_in_HSE06_percent": 1}}, "¹⁴N": {"I": "1", "γ/2π_MHz/T": 3.078, "Q_barn": 0.02044, "natural_abundance_percent": 99.632, "tests_on_radicals": {"with s-like spin": {"all_electron_a_in_HSE06_MHz": 127, "VASP's_error_percent": {"HSE06": 2, "r²SCAN": 13, "PBEsol": 5}}, "with pure p spin": {"all_electron_a_in_HSE06_MHz": 26.2, "VASP's_error_percent": {"HSE06": 6, "r²SCAN": 67, "PBEsol": 22}}, "VASP's_error_in_b_in_HSE06_percent": 3}}, "¹⁷O": {"I": "5/2", "γ/2π_MHz/T": -5.774, "Q_barn": -0.0256, "natural_abundance_percent": 0.038, "tests_on_radicals": {"with s-like spin": {"all_electron_a_in_HSE06_MHz": -275, "VASP's_error_percent": {"HSE06": 3, "r²SCAN": 15, "PBEsol": 6}}, "with pure p spin": {"all_electron_a_in_HSE06_MHz": -58.8, "VASP's_error_percent": {"HSE06": 5, "r²SCAN": 69, "PBEsol": 19}}, "VASP's_error_in_b_in_HSE06_percent": 2}}, "⁶⁷Zn": {"I": "5/2", "γ/2π_MHz/T": 2.669, "Q_barn": 0.122, "natural_abundance_percent": 4.1, "tests_on_radicals": {"with s-like spin": {"all_electron_a_in_HSE06_MHz": 577, "VASP's_error_percent": {"HSE06": -2, "r²SCAN": -1, "PBEsol": 0}}, "VASP's_error_in_b_in_HSE06_percent": 3}}}, "about_the_shells": "No symmetry was imposed on the runs. The approximate point group has those of the crystal's operations that keep the nearby atoms within 0.07 Å (0.2 Å in a flexible network, if its bonds match), and the main spins and their couplings within 15%, in HSE06 or on a mesh if one was run. Spins and tensors are averaged over it, since the supercell and its k-point often have less symmetry than the defect. Where they split like nuclei by more than that, the group found is too low. A shell is the nuclei of one element that lie about as far from the defect's middle and whose principal values match within about 5% of the largest, by symmetry or by chance. Its values are their mean, and its place, neighbours and axis are those of one of them. Only the defect's own atoms, those with the most spin and the most strongly coupled are given, and none that lies nearly as close to the defect's image in the next cell. The values are for one frozen structure, whose spin can be gathered on fewer atoms than ESR finds. A real centre that hops or tunnels between like distortions shows their average, and one on another of the host's sites may differ.", "approximate_point_group": "C1", "shells": [{"nucleus": "¹⁰⁷Ag", "count": 1, "role": "the defect's own", "caution": "Some of these results are doubtful; see the notes after them.", "place_Å": "0.02 -0.09 -1.01", "from_the_nearest_atom_with_the_most_spin_Å": 2.02, "neighbours": "1 N at 2.02 Å and 3 O at 2.15 to 2.25 Å", "spin_on_each_atom": {"HSE06": 0.436, "DD-PBE0": 0.439, "r²SCAN": 0.429, "PBEsol": 0.431, "PBEsol on the mesh": 0.438}, "spin_in_its_sphere_in_HSE06": {"s": 0.001, "p": 0.015, "d": 0.388, "f": 0.002}, "isotropic_a_MHz": {"HSE06": 13.3, "DD-PBE0": 12.2, "r²SCAN": 0.64, "PBEsol": -16.1, "PBEsol on the mesh": -13.0}, "core's_part_of_a_in_HSE06_MHz": 7.93, "axial_b_MHz": {"HSE06": -18.3, "DD-PBE0": -18.2, "r²SCAN": -16.6, "PBEsol": -15.3, "PBEsol on the mesh": -15.5}, "principal_values_in_HSE06_MHz": [39.1, 24.0, -23.3], "axis_of_b_in_HSE06": "-0.03 0.18 0.98", "notes_on_the_results": {"caution": ["Between the one k-point and the mesh, PBEsol differs by over a third in this shell's largest hyperfine coupling, so every method is rough there."]}}, {"nucleus": "¹⁴N", "count": 1, "role": "the defect's own and the one with the most spin in HSE06", "place_Å": "-0.02 0.09 1.01", "neighbours": "3 Zn at 1.97 to 2.08 Å and 1 Ag at 2.02 Å", "spin_on_each_atom": {"HSE06": 1.039, "DD-PBE0": 1.024, "r²SCAN": 0.894, "PBEsol": 0.774, "PBEsol on the mesh": 0.781}, "spin_in_its_sphere_in_HSE06": {"s": 0.025, "p": 0.713}, "isotropic_a_MHz": {"HSE06": 16.7, "DD-PBE0": 15.9, "r²SCAN": 29.1, "PBEsol": 11.3, "PBEsol on the mesh": 11.5}, "core's_part_of_a_in_HSE06_MHz": -26.9, "axial_b_MHz": {"HSE06": -13.1, "DD-PBE0": -12.9, "r²SCAN": -11.2, "PBEsol": -9.37, "PBEsol on the mesh": -9.38}, "principal_values_in_HSE06_MHz": [30.7, 28.8, -9.43], "axis_of_b_in_HSE06": "1.00 -0.09 0.00", "quadrupole_coupling_eQVzz/h_MHz": {"HSE06": -4.58, "DD-PBE0": -4.51, "r²SCAN": -3.73, "PBEsol": -3.24, "PBEsol on the mesh": -3.22}, "η_in_HSE06": 0.17}, {"nucleus": "¹⁷O", "count": 1, "place_Å": "0.00 -2.07 -1.84", "from_the_nearest_atom_with_the_most_spin_Å": 3.57, "neighbours": "3 Zn at 1.95 to 1.96 Å and 1 Ag at 2.15 Å", "spin_on_each_atom": {"HSE06": 0.113, "DD-PBE0": 0.115, "r²SCAN": 0.131, "PBEsol": 0.134, "PBEsol on the mesh": 0.136}, "spin_in_its_sphere_in_HSE06": {"s": 0.004, "p": 0.1}, "isotropic_a_MHz": {"HSE06": -11.0, "DD-PBE0": -10.7, "r²SCAN": -14.4, "PBEsol": -8.45, "PBEsol on the mesh": -8.69}, "core's_part_of_a_in_HSE06_MHz": 8.29, "axial_b_MHz": {"HSE06": -7.9, "DD-PBE0": -8.0, "r²SCAN": -8.7, "PBEsol": -8.24, "PBEsol on the mesh": -8.38}, "principal_values_in_HSE06_MHz": [-26.8, -5.07, -1.14], "axis_of_b_in_HSE06": "0.01 0.84 0.54", "quadrupole_coupling_eQVzz/h_MHz": {"HSE06": -0.96, "DD-PBE0": -0.96, "r²SCAN": -0.89, "PBEsol": -0.86, "PBEsol on the mesh": -0.92}, "η_in_HSE06": 0.11}, {"nucleus": "¹⁷O", "count": 1, "place_Å": "1.77 1.04 -1.80", "from_the_nearest_atom_with_the_most_spin_Å": 3.46, "neighbours": "3 Zn at 1.94 to 1.95 Å and 1 Ag at 2.23 Å", "spin_on_each_atom": {"HSE06": 0.063, "DD-PBE0": 0.064, "r²SCAN": 0.076, "PBEsol": 0.083, "PBEsol on the mesh": 0.083}, "spin_in_its_sphere_in_HSE06": {"s": 0.002, "p": 0.056}, "isotropic_a_MHz": {"HSE06": -7.4, "DD-PBE0": -7.26, "r²SCAN": -9.49, "PBEsol": -6.84, "PBEsol on the mesh": -6.19}, "core's_part_of_a_in_HSE06_MHz": 4.63, "axial_b_MHz": {"HSE06": -4.69, "DD-PBE0": -4.74, "r²SCAN": -5.19, "PBEsol": -5.14, "PBEsol on the mesh": -5.24}, "principal_values_in_HSE06_MHz": [-16.8, -3.77, -1.65], "axis_of_b_in_HSE06": "0.65 0.42 -0.63", "quadrupole_coupling_eQVzz/h_MHz": {"HSE06": 0.88, "DD-PBE0": 0.87, "r²SCAN": 0.85, "PBEsol": 0.86, "PBEsol on the mesh": 0.75}, "η_in_HSE06": 0.43}, {"nucleus": "¹⁷O", "count": 1, "place_Å": "-1.77 1.04 -1.80", "from_the_nearest_atom_with_the_most_spin_Å": 3.44, "neighbours": "3 Zn at 1.93 to 1.94 Å and 1 Ag at 2.25 Å", "spin_on_each_atom": {"HSE06": 0.053, "DD-PBE0": 0.054, "r²SCAN": 0.063, "PBEsol": 0.07, "PBEsol on the mesh": 0.069}, "spin_in_its_sphere_in_HSE06": {"s": 0.002, "p": 0.047}, "isotropic_a_MHz": {"HSE06": -6.42, "DD-PBE0": -6.31, "r²SCAN": -8.05, "PBEsol": -6.06, "PBEsol on the mesh": -5.39}, "core's_part_of_a_in_HSE06_MHz": 3.9, "axial_b_MHz": {"HSE06": -4.3, "DD-PBE0": -4.34, "r²SCAN": -4.67, "PBEsol": -4.7, "PBEsol on the mesh": -4.8}, "principal_values_in_HSE06_MHz": [-15.0, -2.74, -1.51], "axis_of_b_in_HSE06": "0.62 -0.39 0.68", "quadrupole_coupling_eQVzz/h_MHz": {"HSE06": 1.08, "DD-PBE0": 1.08, "r²SCAN": 1.08, "PBEsol": 1.06, "PBEsol on the mesh": 0.97}, "η_in_HSE06": 0.3}, {"nucleus": "⁶⁷Zn", "count": 1, "place_Å": "-1.71 0.97 1.49", "from_the_nearest_atom_with_the_most_spin_Å": 1.97, "neighbours": "3 O at 1.95 to 1.98 Å and 1 N at 1.97 Å", "spin_on_each_atom": {"HSE06": 0.023, "DD-PBE0": 0.024, "r²SCAN": 0.029, "PBEsol": 0.034, "PBEsol on the mesh": 0.034}, "spin_in_its_sphere_in_HSE06": {"s": -0.006, "p": -0.002, "d": 0.029}, "isotropic_a_MHz": {"HSE06": -12.6, "DD-PBE0": -12.4, "r²SCAN": -14.4, "PBEsol": -9.94, "PBEsol on the mesh": -9.67}, "axial_b_MHz": {"HSE06": 1.52, "DD-PBE0": 1.53, "r²SCAN": 1.57, "PBEsol": 1.54, "PBEsol on the mesh": 1.58}, "principal_values_in_HSE06_MHz": [-14.8, -13.5, -9.59], "axis_of_b_in_HSE06": "0.96 -0.25 -0.13", "quadrupole_coupling_eQVzz/h_MHz": {"HSE06": 4.56, "DD-PBE0": 4.58, "r²SCAN": 4.95, "PBEsol": 5.21, "PBEsol on the mesh": 5.01}, "η_in_HSE06": 0.46}, {"nucleus": "⁶⁷Zn", "count": 1, "place_Å": "0.00 -1.93 1.50", "from_the_nearest_atom_with_the_most_spin_Å": 2.08, "neighbours": "3 O at 1.95 Å and 1 N at 2.08 Å", "spin_on_each_atom": {"HSE06": 0.055, "DD-PBE0": 0.055, "r²SCAN": 0.054, "PBEsol": 0.059, "PBEsol on the mesh": 0.06}, "spin_in_its_sphere_in_HSE06": {"s": -0.003, "p": 0.022, "d": 0.036}, "isotropic_a_MHz": {"HSE06": -8.57, "DD-PBE0": -8.45, "r²SCAN": -9.57, "PBEsol": -2.44, "PBEsol on the mesh": -1.19}, "axial_b_MHz": {"HSE06": 4.32, "DD-PBE0": 4.32, "r²SCAN": 3.96, "PBEsol": 3.76, "PBEsol on the mesh": 3.83}, "principal_values_in_HSE06_MHz": [-13.8, -12.0, 0.08], "axis_of_b_in_HSE06": "-0.02 0.96 -0.28", "quadrupole_coupling_eQVzz/h_MHz": {"HSE06": 20.7, "DD-PBE0": 20.6, "r²SCAN": 17.7, "PBEsol": 16.0, "PBEsol on the mesh": 16.4}, "η_in_HSE06": 0.15}, {"nucleus": "⁶⁷Zn", "count": 1, "place_Å": "1.70 0.95 1.50", "from_the_nearest_atom_with_the_most_spin_Å": 1.98, "neighbours": "3 O at 1.95 to 1.98 Å and 1 N at 1.98 Å", "spin_on_each_atom": {"HSE06": 0.029, "DD-PBE0": 0.03, "r²SCAN": 0.035, "PBEsol": 0.04, "PBEsol on the mesh": 0.041}, "spin_in_its_sphere_in_HSE06": {"s": -0.005, "p": 0.003, "d": 0.031}, "isotropic_a_MHz": {"HSE06": -10.9, "DD-PBE0": -10.6, "r²SCAN": -12.8, "PBEsol": -7.71, "PBEsol on the mesh": -7.33}, "axial_b_MHz": {"HSE06": 2.11, "DD-PBE0": 2.13, "r²SCAN": 2.14, "PBEsol": 2.1, "PBEsol on the mesh": 2.2}, "principal_values_in_HSE06_MHz": [-13.8, -12.2, -6.63], "axis_of_b_in_HSE06": "0.94 0.26 0.21", "quadrupole_coupling_eQVzz/h_MHz": {"HSE06": 4.38, "DD-PBE0": 4.35, "r²SCAN": 4.31, "PBEsol": 4.41, "PBEsol on the mesh": 4.32}, "η_in_HSE06": 0.96}], "agreement_between_methods": {"about": "Each is against HSE06. The overlap is 1 − Σ|s − s′|/Σ(|s| + |s′|) over all atoms, and is 1 where their spins are the same. The counts and the mean are over the shells above that have a principal value of 5 MHz or more in HSE06, and the mean is of the changes' sizes, in the principal value whose axis lies nearest to that of HSE06's largest. DD-PBE0 has nearly HSE06's share of exact exchange in this host, so their agreement is little test.", "DD-PBE0": {"overlap_of_the_atoms'_spins": 0.99, "shells_with_the_same_sign_of_a": "8 of 8", "same_strongest_shell": true, "mean_change_in_the_largest_principal_value_percent": 1}, "r²SCAN": {"overlap_of_the_atoms'_spins": 0.92, "shells_with_the_same_sign_of_a": "8 of 8", "same_strongest_shell": false, "mean_change_in_the_largest_principal_value_percent": 19}, "PBEsol": {"overlap_of_the_atoms'_spins": 0.87, "shells_with_the_same_sign_of_a": "7 of 8", "same_strongest_shell": true, "mean_change_in_the_largest_principal_value_percent": 28}}, "host_crystal": {"space_group": "P6_3mc", "primitive_cell_Å": ["3.2354 0.0000 0.0000", "-1.6177 2.8020 0.0000", "0.0000 0.0000 5.2115"], "supercell_matrix": [[2, 4, -1], [1, -3, -1], [-4, -3, -1]], "nearest_image_Å": 12.4}, "run_times": ["a rough start in PBEsol or PBEsol+U, an HSE06 relaxation, and the couplings in HSE06 and then in the three other methods, and in PBEsol on a mesh, in VASP (140 atoms): 5,094 s on 32 vCPUs (AMD EPYC).", "a rough start in PBEsol or PBEsol+U and an HSE06 relaxation of the other state, in VASP (140 atoms): 26,166 s on 32 vCPUs (AMD EPYC)."]}